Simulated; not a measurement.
{"formula": "C11H12O4", "space_group": "P-1", "property": "Bader charges", "method": {"name": "r²SCAN+rVV10, with Bader's analysis of the density", "program": "our DFT code", "known_error": "In our tests on over 100 crystals, our DFT code's and VASP's mean charges of an element differed by 0.01 e in the median, and by about 0.3 e at most, in perchlorates, where our DFT code's match a calculation with all the electrons."}, "notes": ["Sites are numbered by element in the order of the structure's list, and are given only where an element's atoms differ by 0.05 e or more.", "A Bader charge is not an oxidation state: in a salt it's usually smaller, and in an alloy it also counts how the atoms share the space.", "Our own script averages the atoms' charges, and gives any maximum of the density on a bond between two like atoms of a non-metal or metalloid to those atoms.", "The remaining notes are on the crystal's structure and ground state.", "In a crystal of molecules, the gap in r²SCAN+rVV10 was typically 35 to 45% narrower than by G₀W₀ in our tests."], "values": {"mean_charges_e": {"C": 0.36, "H": 0.06, "O": -1.16}, "charges_of_unlike_sites_e": {"C1": 1.43, "C2": 0.04, "C3": 0.03, "C4": 0.47, "C5": -0.01, "C6": 0.04, "C7": 0.56, "C8": 0.05, "C9": 0.42, "C10": -0.01, "C11": 0.97, "H1": 0.03, "H2": 0.03, "H3": 0.05, "H4": 0.07, "H5": 0.04, "H6": 0.02, "H7": 0.06, "H8": 0.06, "H9": 0.07, "H10": 0.01, "H11": 0.09, "H12": 0.14, "O1": -1.16, "O2": -1.25, "O3": -1.12, "O4": -1.13}, "mean_basin_volumes_Å3": {"C": 8.1, "H": 6.4, "O": 14.9}}, "structure": {"cell": {"a": 6.976, "b": 8.749, "c": 9.176, "alpha": 110.34, "beta": 102.66, "gamma": 107.22}, "sites": [["C", "2i", 0.0458, 0.4438, 0.1997], ["C", "2i", 0.0623, 0.7967, 0.0875], ["C", "2i", 0.1168, 0.6753, 0.9586], ["C", "2i", 0.2107, 0.4527, 0.7101], ["C", "2i", 0.2307, 0.3271, 0.5632], ["C", "2i", 0.2651, 0.9421, 0.2315], ["C", "2i", 0.3186, 0.674, 0.9886], ["C", "2i", 0.3671, 0.5615, 0.8612], ["C", "2i", 0.3826, 0.8304, 0.6757], ["C", "2i", 0.3892, 0.0966, 0.2], ["C", "2i", 0.4403, 0.8805, 0.2798], ["H", "2i", 0.0303, 0.1436, 0.969], ["H", "2i", 0.0453, 0.2797, 0.8683], ["H", "2i", 0.1239, 0.1901, 0.5291], ["H", "2i", 0.1836, 0.3552, 0.4567], ["H", "2i", 0.2279, 0.9943, 0.3436], ["H", "2i", 0.2589, 0.8036, 0.7296], ["H", "2i", 0.3237, 0.1977, 0.22], ["H", "2i", 0.3446, 0.7106, 0.5639], ["H", "2i", 0.3965, 0.3413, 0.5908], ["H", "2i", 0.3843, 0.0463, 0.0714], ["H", "2i", 0.4107, 0.7977, 0.3446], ["H", "2i", 0.5271, 0.5645, 0.883], ["O", "2i", 0.0098, 0.4482, 0.6799], ["O", "2i", 0.2336, 0.4624, 0.2437], ["O", "2i", 0.3734, 0.9679, 0.6227], ["O", "2i", 0.4819, 0.7777, 0.1341]], "relaxed_in": "r²SCAN+rVV10", "starting_structure": "a measured one from the Crystallography Open Database"}, "ground_state": {"method": "r²SCAN+rVV10", "program": "our DFT code", "energy_above_hull_meV_per_atom": 205, "magnetic_order": "none"}, "notes_on_the_results": {"notes": ["The basins leave out 4% of the cell, where the density is under 0.001 electrons per bohr³."]}, "run_times": {"this_property": ["Our DFT code, r²SCAN+rVV10 single point with Bader charges (54 atoms, 96 k-points): 19 s on 16 vCPUs (AMD EPYC)."]}}